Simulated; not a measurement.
{"formula": "C18H14MnN8O4", "space_group": "P-1", "property": "electric field gradients and quadrupole couplings", "method": {"name": "r²SCAN+rVV10", "program": "dft", "known_error": "In our tests on 74 crystals, none a known magnet or with a U, 83 quadrupole couplings lay typically 10% from the measured ones, but small ones can be far off, and in four salts with nearly degenerate d orbitals Fe's Mössbauer splittings were mostly 1.6 to 3 times too large."}, "notes": ["The gradients are for atoms at rest. Vzz is the tensor's principal value of largest size. A coupling is the size of eQVzz/h, for the isotope's tabulated quadrupole moment Q (Stone, IAEA, INDC(NDS)-0833, 2021). A site's number counts its element's sites in the structure's order.", "The gradients are those of the magnetic state, whose order, uneven filling of the orbitals or slight distortion can give a site a gradient or an asymmetry that the structure's symmetry forbids. Where it makes a site's atoms differ, the largest is given. An NQR line leaves out the hyperfine field of that order, which would split it.", "Our tests had no ²H, and no ¹⁴N in a molecule. Where water or a CH₃, NH₃ or NH₄ group turns, a measured coupling is an average, and can be far smaller.", "The remaining notes are on the crystal's structure and ground state.", "Without a U, the gap in r²SCAN+rVV10 of a compound with moments on an open d shell can be several times too narrow.", "r²SCAN+rVV10 can choose the wrong magnetic order, or give one to a crystal that really has none."], "caution": "Some of these results are doubtful; see the notes after them.", "structure": {"cell": {"a": 8.066, "b": 8.013, "c": 9.123, "alpha": 85.81, "beta": 70.74, "gamma": 68.36}, "sites": [["Mn", "1a", 0, 0, 0], ["C", "2i", 0.0981, 0.4925, 0.6945], ["C", "2i", 0.1852, 0.5665, 0.0523], ["C", "2i", 0.2358, 0.3187, 0.2315], ["C", "2i", 0.2649, 0.5279, 0.5831], ["C", "2i", 0.2849, 0.3921, 0.0843], ["C", "2i", 0.2858, 0.0853, 0.4144], ["C", "2i", 0.36, 0.1656, 0.2791], ["C", "2i", 0.4433, 0.298, 0.9575], ["C", "2i", 0.4471, 0.9106, 0.8007], ["O", "2i", 0.055, 0.0254, 0.2135], ["O", "2i", 0.0699, 0.3894, 0.3402], ["N", "2i", 0.1076, 0.7086, 0.0169], ["N", "2i", 0.2215, 0.0205, 0.5255], ["N", "2i", 0.2863, 0.9756, 0.8656], ["N", "2i", 0.4297, 0.7717, 0.1521], ["H", "2i", 0.0408, 0.9879, 0.6914], ["H", "2i", 0.0805, 0.5235, 0.8141], ["H", "2i", 0.1091, 0.3542, 0.6809], ["H", "2i", 0.1766, 0.9369, 0.214], ["H", "2i", 0.2552, 0.6646, 0.6015], ["H", "2i", 0.2763, 0.5078, 0.4627], ["H", "2i", 0.3925, 0.4332, 0.6026]], "relaxed_in": "r²SCAN+rVV10", "starting_structure": "a measured one from the Crystallography Open Database"}, "values": {"sites": {"Mn": {"Vzz_1e21_V_per_m2": 0.4, "asymmetry": 0.95, "Vzz_axis": "at 73° to its shortest bond (to N)", "isotope": "55Mn", "quadrupole_coupling_size_MHz": 3.23, "highest_NQR_line_MHz": 0.861}, "C1": {"Vzz_1e21_V_per_m2": 5.55, "asymmetry": 0.06}, "C2": {"Vzz_1e21_V_per_m2": -3.55, "asymmetry": 0.1}, "C3": {"Vzz_1e21_V_per_m2": -3.01, "asymmetry": 0.51}, "C4": {"Vzz_1e21_V_per_m2": 0.86, "asymmetry": 0.29}, "C5": {"Vzz_1e21_V_per_m2": -3.28, "asymmetry": 0.37}, "C6": {"Vzz_1e21_V_per_m2": -3.43, "asymmetry": 0.08}, "C7": {"Vzz_1e21_V_per_m2": -3.17, "asymmetry": 0.38}, "C8": {"Vzz_1e21_V_per_m2": -3.32, "asymmetry": 0.05}, "C9": {"Vzz_1e21_V_per_m2": -3.57, "asymmetry": 0.08}, "O1": {"Vzz_1e21_V_per_m2": -13.0, "asymmetry": 0.78, "isotope": "17O", "quadrupole_coupling_size_MHz": 8.03, "highest_NQR_line_MHz": 2.2}, "O2": {"Vzz_1e21_V_per_m2": 16.7, "asymmetry": 0.43, "isotope": "17O", "quadrupole_coupling_size_MHz": 10.3, "highest_NQR_line_MHz": 3.0}, "N1": {"Vzz_1e21_V_per_m2": -5.24, "asymmetry": 0.95, "isotope": "14N", "quadrupole_coupling_size_MHz": 2.59, "highest_NQR_line_MHz": 2.56}, "N2": {"Vzz_1e21_V_per_m2": -6.53, "asymmetry": 0.61, "isotope": "14N", "quadrupole_coupling_size_MHz": 3.23, "highest_NQR_line_MHz": 2.91}, "N3": {"Vzz_1e21_V_per_m2": -5.15, "asymmetry": 0.96, "isotope": "14N", "quadrupole_coupling_size_MHz": 2.54, "highest_NQR_line_MHz": 2.52}, "N4": {"Vzz_1e21_V_per_m2": -6.7, "asymmetry": 0.68, "isotope": "14N", "quadrupole_coupling_size_MHz": 3.31, "highest_NQR_line_MHz": 3.04}, "H1": {"Vzz_1e21_V_per_m2": 3.33, "asymmetry": 0.13, "isotope": "2H", "quadrupole_coupling_size_MHz": 0.23, "highest_NQR_line_MHz": 0.18}, "H2": {"Vzz_1e21_V_per_m2": 2.69, "asymmetry": 0.09, "isotope": "2H", "quadrupole_coupling_size_MHz": 0.186, "highest_NQR_line_MHz": 0.144}, "H3": {"Vzz_1e21_V_per_m2": 2.65, "asymmetry": 0.08, "isotope": "2H", "quadrupole_coupling_size_MHz": 0.183, "highest_NQR_line_MHz": 0.141}, "H4": {"Vzz_1e21_V_per_m2": 3.59, "asymmetry": 0.11, "isotope": "2H", "quadrupole_coupling_size_MHz": 0.248, "highest_NQR_line_MHz": 0.193}, "H5": {"Vzz_1e21_V_per_m2": 2.78, "asymmetry": 0.03, "isotope": "2H", "quadrupole_coupling_size_MHz": 0.192, "highest_NQR_line_MHz": 0.146}, "H6": {"Vzz_1e21_V_per_m2": 2.84, "asymmetry": 0.03, "isotope": "2H", "quadrupole_coupling_size_MHz": 0.196, "highest_NQR_line_MHz": 0.149}, "H7": {"Vzz_1e21_V_per_m2": 2.78, "asymmetry": 0.04, "isotope": "2H", "quadrupole_coupling_size_MHz": 0.192, "highest_NQR_line_MHz": 0.146}}}, "ground_state": {"method": "r²SCAN+rVV10", "program": "dft", "energy_above_hull_meV_per_atom": 344, "magnetic_order": "ferromagnetic", "kind_of_order_is_decided_in_this_method": false}, "notes_on_the_results": {"notes": ["By Löwdin's projections, Mn's d orbitals hold 5.19 electrons, and dxy + dx²−y² − (dxz + dyz)/2 − dz² is +0.01, with z along the axis of Vzz. These counts move charge from anions to cations, so they compare only between sites with like neighbours, and to about 0.03 electron. A positive imbalance makes Vzz more positive, but uneven p orbitals, which aren't counted, often outweigh it.", "Where the asymmetry is near 1, Vzz's sign and axis say little.", "The remaining notes are on the crystal's structure and ground state.", "Its volume ends 8% smaller than in the measured structure from which it began. The calculation leaves out thermal and zero-point expansion.", "The magnetic order is undecided, since the lowest states are too close to rank with confidence. The spins lie 8.0 Å or more apart and hardly couple, so they would be paramagnetic at all but the lowest temperatures.", "The gap depends on the order: in r²SCAN+rVV10 and on the same k-points, another state, with opposed spins and no net moment, has a gap that is 0.07 eV wider."]}, "run_times": {"this_property": ["r²SCAN+rVV10 single point with electric field gradients (45 atoms, 100 k-points, spin-polarised): 69 s on 16 vCPUs (AMD EPYC).", "r²SCAN+rVV10 single point (45 atoms, 100 k-points, spin-polarised): 91 s on 16 vCPUs (AMD EPYC).", "Together these used 43 vCPU-minutes."]}}